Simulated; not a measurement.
{"formula": "Sr2Ni2Cu15", "space_group": "R-3m", "property": "plasma frequency and Fermi velocity", "method": {"name": "r²SCAN", "program": "The DFT code and BoltzTraP2 26.3.1", "known_error": "In our tests on 28 metals, its plasma frequencies missed the measured ones by 13% in the median and were mostly too high, most of all in the magnets Fe and FeSn, at 1.7 and 2.6 times the measured."}, "notes": ["BoltzTraP2 interpolated the bands from 4925 irreducible k-points. The sums over the Fermi surface are at 300 K, without spin–orbit coupling. The plasma frequency is Drude's, unscreened. All electrons are taken to have one mean free path λ, which isn't calculated. Correlations that make electrons heavier are left out."], "structure": {"cell": {"a": 8.588, "c": 12.392}, "sites": [["Sr", "6c", 0, 0, 0.3411], ["Ni", "6c", 0, 0, 0.0944], ["Cu", "9d", 0.5, 0, 0.5], ["Cu", "18f", 0.284, 0, 0], ["Cu", "18h", 0.162, 0.838, 0.177]], "relaxed_in": "r²SCAN", "starting_structure": "a calculated one from the Alexandria database"}, "values": {"plasma_frequency_eV": 4.34, "rms_fermi_velocity_1e5_m_per_s": 5.0, "resistivity_times_mean_free_path_1e-16_ohm_m2": 13.9, "lowest_plasma_frequency_eV": 3.99, "highest_plasma_frequency_eV": 4.95, "resistivity_times_mean_free_path_along_best_axis_1e-16_ohm_m2": 11.3, "resistivity_times_mean_free_path_along_worst_axis_1e-16_ohm_m2": 15.7}, "ground_state": {"method": "r²SCAN", "program": "dft", "energy_above_hull_meV_per_atom": 46, "magnetic_order": "none"}, "notes_on_the_results": {"notes": ["The plasma frequency is 3.99 eV in the ab plane and 4.95 along c, with a root mean square of 4.34. On their own k-mesh, these sums have 0.40 states per eV and atom at the Fermi level.", "The resistivity times λ is 15.7 × 10⁻¹⁶ Ω m² in the ab plane and 11.3 along c, with a harmonic mean of 13.9."]}, "run_times": {"this_property": ["r²SCAN single point with band energies, 25 runs (19 atoms, 175 k-points): from 18 s (bands at 44 k-points) to 2.7 min (bands at 448 k-points) on 16 vCPUs, summing to 39 min.", "BoltzTraP2, band interpolation and Boltzmann transport, 5 runs (19 atoms): from 3 s (7 bands, 44 irreducible k-points) to 20 s (8 bands, 1,782 irreducible k-points) on 4 vCPUs (AMD EPYC), summing to 36 s.", "BoltzTraP2, band interpolation and Boltzmann transport (19 atoms, 8 bands, 4,925 irreducible k-points): 95 s on 32 vCPUs (AMD EPYC).", "Together these used 11 vCPU-hours."]}}